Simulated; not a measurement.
{"formula": "ScRh4Ge6", "space_group": "I-42m", "property": "orbital make-up of the electronic states", "method": {"name": "r²SCAN, with Löwdin's projections of the states", "program": "our DFT code", "known_error": "In our tests on 61 crystals, our DFT code and VASP agreed within 0.05 eV on a centre and 1 point on a share nine times in ten, but another choice of orbitals often changes a share by 10 to 60% of itself, and typically moves a centre by 0.1 eV, or by 0.3 for an early metal's d and 0.7 for a metal's p."}, "notes": ["Our DFT code projects the states on free atoms' orbitals, made orthogonal by Löwdin's method, and our own script averages over energy, so counts and shares are approximate.", "A shell's centre is the mean energy of the middle 80% of its filled states, over all its element's atoms, and its marks are the means around their 10% and 90% points. Its count includes its share of the bonds, so a formally empty shell has one too.", "Energies are from the Fermi level, and states are counted down to −12 eV, or −17 for Sc 3d, Ge 4s and Ge 4p. A shell may have gaps between its marks, so its centre is a mean and needn't be a level. Weight in a distant band can pull a mark far out, and the centre too.", "Densities of states are of both spins, and are converged to about 5%, except beside narrow peaks and in dips. Those at the Fermi level are averaged over about 0.1 eV, so beside a steep edge they take in its tail.", "The rest of the states lies in shells that aren't named, such as most elements' outer s, or in no orbital, as between the atoms. Most metals' empty p shells aren't projected on, so their neighbours' counts and shares take in part of that weight.", "The d shell of Sc is wide enough to take in part of the neighbours' states, so its weight in the filled states and at the Fermi level can be too high."], "structure": {"cell": {"a": 6.488, "c": 8.94}, "sites": [["Sc", "2a", 0, 0, 0], ["Rh", "8i", 0.1895, 0.1895, 0.4196], ["Ge", "4c", 0, 0.5, 0], ["Ge", "8i", 0.1586, 0.1586, 0.7032]], "relaxed_in": "r²SCAN", "starting_structure": "a calculated one from the Alexandria database"}, "values": {"filled_shells": {"Sc 3d": {"electrons_per_atom": 1.7, "centre_eV": -2.65, "lower_mark_eV": -7.0, "upper_mark_eV": -0.4}, "Rh 4d": {"electrons_per_atom": 8.4, "centre_eV": -3.73, "lower_mark_eV": -6.3, "upper_mark_eV": -2.0}, "Ge 4s": {"electrons_per_atom": 1.4, "centre_eV": -9.36, "lower_mark_eV": -11.4, "upper_mark_eV": -4.3}, "Ge 4p": {"electrons_per_atom": 2.6, "centre_eV": -4.01, "lower_mark_eV": -7.7, "upper_mark_eV": -1.3}}, "states_at_the_fermi_level_per_eV_per_atom": 0.41, "mean_states_per_eV_per_atom_in_ranges_from_the_fermi_level": {"−1.5 to 0 eV": 0.29, "−0.3 to 0 eV": 0.26, "0 to 0.3 eV": 0.5, "0 to 1.5 eV": 0.58}, "shares_at_the_fermi_level_percent": {"Rh 4d": 37, "Ge 4p": 34, "Sc 3d": 20, "Ge 4s": 5, "the rest": 4}, "states_at_the_fermi_level_per_eV_per_atom_of_its_element": {"Sc 3d": 0.91, "Rh 4d": 0.41, "Ge 4s": 0.036, "Ge 4p": 0.26}}, "ground_state": {"method": "r²SCAN", "program": "our DFT code", "energy_above_hull_meV_per_atom": 65, "magnetic_order": "none"}, "notes_on_the_results": {"notes": ["Within 1.5 eV of the Fermi level the density of states, per eV and atom and averaged over about 0.1 eV, is highest (0.88) at the upper end of that range. Within 1.5 eV of the Fermi level it is lowest (0.19) at −1.00 eV."]}, "run_times": {"this_property": ["Our DFT code, r²SCAN single point with density of states (11 atoms, 8×8×8 k-mesh, 14×14×14 k-mesh for the density of states): 86 s on 16 vCPUs (Intel Xeon)."]}}